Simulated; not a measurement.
{"formula": "In(NO3)3", "space_group": "Cc", "property": "point defect", "of": {"defect": "O vacancy", "site_is_one_of": [["O", "4a", 0.0424, 0.3321, 0.8116], ["O", "4a", 0.0559, 0.3864, 0.3635], ["O", "4a", 0.1615, 0.0593, 0.0649], ["O", "4a", 0.1908, 0.2958, 0.2156], ["O", "4a", 0.3361, 0.1312, 0.2678], ["O", "4a", 0.3648, 0.3312, 0.5858], ["O", "4a", 0.4074, 0.5103, 0.8023], ["O", "4a", 0.4879, 0.0118, 0.5952], ["O", "4a", 0.5246, 0.4723, 0.7075]]}, "method": {"name": "DD-RSH-CAM supercell at one k-point, with the atoms held where r²SCAN left them after a search in PBEsol, and corrected for its size", "program": "VASP 6.6.1, with our DFT code for the band gap and the permittivities, and pydefect 0.10.1 for the correction", "known_error": "Seven anion vacancies' levels were 0.2 eV from measured ones on average."}, "notes": ["Only the nearest neighbours are listed, so longer bonds may be left out.", "The remaining notes are on the crystal's structure and ground state.", "The gap in r²SCAN is typically 20 to 30% too narrow, by our tests."], "caution": "Some of these results are doubtful; see the notes after them.", "structure": {"cell": {"a": 13.713, "b": 7.641, "c": 8.842, "beta": 122.23}, "sites": [["In", "4a", 0, 0.2292, 0], ["N", "4a", 0.0294, 0.4918, 0.7616], ["N", "4a", 0.2309, 0.162, 0.1845], ["N", "4a", 0.4321, 0.4388, 0.6996], ["O", "4a", 0.0424, 0.3321, 0.8116], ["O", "4a", 0.0559, 0.3864, 0.3635], ["O", "4a", 0.1615, 0.0593, 0.0649], ["O", "4a", 0.1908, 0.2958, 0.2156], ["O", "4a", 0.3361, 0.1312, 0.2678], ["O", "4a", 0.3648, 0.3312, 0.5858], ["O", "4a", 0.4074, 0.5103, 0.8023], ["O", "4a", 0.4879, 0.0118, 0.5952], ["O", "4a", 0.5246, 0.4723, 0.7075]], "relaxed_in": "r²SCAN", "starting_structure": "a calculated one from the Alexandria database"}, "values": {"host_band_gap_eV": 9.11, "stable_charges": [1, 0], "further_charges_may_be_stable": true, "transition_levels": [{"charges": "+1/0", "above_valence_band_eV": 3.2, "below_conduction_band_eV": 5.91}]}, "ground_state": {"method": "r²SCAN", "program": "our DFT code", "energy_above_hull_meV_per_atom": 0, "magnetic_order": "none"}, "notes_on_the_results": {"notes": ["Charges from +2 to 0 were calculated, in a supercell of 104 atoms whose images lie 11.7 Å apart. There, at one mean-value k-point, away from Γ, VASP relaxed seven defect structures with PBEsol, and then, with r²SCAN, the best at each charge that the defect held. A relaxation stops, often at its first step in the second functional, once it is predicted to gain under 4 meV more in the first or 8 meV in the second, and that gain is counted. One that runs out of steps may have up to 50 meV left. The size correction (after Kumagai and Oba) uses a static permittivity of 4.3 to 5.6 by axis. Of the nine sites that O has, only three were calculated.", "VASP then ran DD-RSH-CAM on three of the defect's structures and on the perfect cell, with the atoms held. Those are the states that were stable in r²SCAN or might become so, and the hybrid hasn't tested any other charge. The valence-band top is the perfect cell's highest level, moved by r²SCAN's step from its k-point to the true top, and the gap of 9.1 eV is DD-RSH-CAM's by our DFT code. DD-RSH-CAM's share of exact exchange falls from 100% at short range to 43% at long range, which is the inverse of the crystal's electronic permittivity, and is half way between at 0.4 Å.", "As the Fermi level rises through the gap, the defect's charge goes from +1 to 0. (+1/0) lies 3.20 eV above the valence-band top and 5.91 eV below the conduction-band bottom. No negative state was found to be stable in the gap.", "Counting from the valence-band top, the study from r²SCAN's energies, in HSE06's gap of 5.3 eV, has (+1/0) at 1.01 eV. That puts (+1/0) 4.29 eV below HSE06's conduction-band bottom.", "At a charge of +1, with one unpaired electron and 98% of the atoms' spin on one N and two O, one O atom nearby moves 1.0 Å, to lie between two empty sites, and then has 1 N at 1.29 Å, while 3 other O atoms move 0.5 to 0.6 Å. At a charge of 0, its nearest N (at first 1.26 Å away) moves about 0.25 Å inwards.", "At a charge of +1, DD-RSH-CAM leaves a force of 3.2 eV/Å, net of any in the perfect cell, on an atom, so that state might gain up to some tenths of an eV by relaxing.", "It didn't settle on every site, so a lower one may have been missed. No run was made at a negative charge, since the search stops where PBEsol shows no level of the defect's own for more electrons, so such a state isn't ruled out.", "In the study in r²SCAN, the last hole at a charge of +1 is bound hardly more deeply, if at all, than one that traps itself in the perfect crystal, which gains 1.37 eV with its self-interaction avoided. So it may belong or pass to the host, and that charge may not be stable. In our tests on nine oxides of Zn, Cd or main-group metals, DD-RSH-CAM's gap was always wider than the measured one, by 0.7 eV on average. So this gap may be too wide, and levels may lie nearer one edge or both than is given.", "The remaining notes are on the crystal's structure and ground state.", "The crystal's relaxation moved far from the starting structure."]}, "run_times": {"this_property": ["Our DFT code, r²SCAN DFPT permittivity and Born charges with their ground state (26 atoms, 3×3×3 k-mesh, further k-points of its own for the field's response): 27 s on 16 vCPUs (Intel Xeon).", "Our DFT code, RPA@r²SCAN dielectric matrix at one q-point with its ground state (26 atoms, 1 k-point, 1,635 empty bands, 150 eV screening cutoff): 25 s on 16 vCPUs (AMD EPYC).", "Our DFT code, DD-RSH-CAM single point (26 atoms, 16 k-points): 2.2 min on 16 vCPUs (Intel Xeon).", "Our DFT code, DD-RSH-CAM's screened stand-in single point with band energies (26 atoms, 16 k-points, bands at 1 k-point): 2.1 min on 16 vCPUs (Intel Xeon).", "Our DFT code, r²SCAN single point (26 atoms, 3×3×3 k-mesh): 17 s on 4 vCPUs (AMD EPYC).", "Our DFT code, HSE06 single point with band energies (26 atoms, 16 k-points, bands at 1 k-point): 93 s on 16 vCPUs (AMD EPYC).", "Our DFT code, r²SCAN single point with band energies (26 atoms, 60 k-points, bands at 4 k-points): 12 s on 16 vCPUs (AMD EPYC).", "Our DFT code, r²SCAN DFPT Γ-point phonons, permittivity and Born charges with their ground state (26 atoms, 3×3×3 k-mesh, further k-points of its own for the field's response): 82 s on 16 vCPUs (AMD EPYC).", "pydefect, finite-size charge corrections, 8 runs: 2 to 3 s each on 4 vCPUs (Intel Xeon), summing to 19 s.", "Its runs, timed or not, include those on the perfect crystal, and the semilocal search for the defect's structures."]}}